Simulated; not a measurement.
{"formula": "HfRhBi", "space_group": "F-43m", "property": "Raman spectrum", "method": {"name": "harmonic modes at Γ, from force constants, Born charges and Raman tensors by perturbation theory in r²SCAN, with Placzek's formula for a powder's areas at 532 nm and 300 K, off resonance", "program": "The DFT code, with our own scripts for the modes, their symmetries and their areas", "known_error": "In our tests on 40 insulators, half of 110 measured Raman lines were met within 1.4%, and nine in ten within 7%."}, "notes": ["Strongest means of largest area. Widths aren't calculated, and a narrow line may stand taller.", "Only a few kinds of bond are examined in naming a mode's motion, so it may also stretch others.", "The vibrations are calculated without spin–orbit coupling, which can shift them with such heavy atoms.", "Stability away from Γ wasn't calculated.", "The remaining notes are on the crystal's structure and ground state.", "The ground state's two gaps alone don't show whether spin–orbit coupling has inverted the bands.", "Without spin–orbit coupling, the gap in r²SCAN of a compound of Pb, Bi or Po can be far wider than the real one, as it is in PbTe and Bi₂Te₃."], "caution": "Some of these results are doubtful; see the notes after them.", "structure": {"cell": {"a": 6.379}, "sites": [["Hf", "4a", 0, 0, 0], ["Rh", "4c", 0.25, 0.25, 0.25], ["Bi", "4b", 0.5, 0.5, 0.5]], "relaxed_in": "r²SCAN", "starting_structure": "a calculated one, made by putting other elements into a structure from the Materials Project or the Crystallography Open Database and relaxing it with the learned potential PET-OMat"}, "values": {"lines_allowed_by_symmetry": 2, "strongest_line_cm-1": null, "strongest_line_percent_of_area": null, "strongest_line_efficiency_1e-9_per_cm_per_sr": null, "total_efficiency_1e-9_per_cm_per_sr": null, "lines": [{"frequency_cm-1": 136, "symmetry": "T2", "area_percent_of_strongest": null, "kinetic_energy_and_motion": "Hf 56%, Bi 44%"}, {"frequency_cm-1": 185, "symmetry": "T2", "area_percent_of_strongest": null, "kinetic_energy_and_motion": "Rh 79%; stretches Rh–Bi"}], "optical_modes_by_where_symmetry_allows_them": {"Raman and infrared": "2T2"}, "mean_electronic_permittivity": 18.46}, "ground_state": {"method": "r²SCAN", "program": "dft", "energy_above_hull_meV_per_atom": 0, "magnetic_order": "none"}, "notes_on_the_results": {"notes": ["In r²SCAN the least direct gap is only 0.52 eV, under our limit of 0.7 eV, below which a response of third order depends strongly on the gap, and may not be converged. So the lines' areas are unsettled, and nothing that rests on them counts as a value.", "By the unsettled areas, the line of largest area, at 185 cm⁻¹ and of symmetry T2, has an efficiency of 20854 × 10⁻⁹ per cm and steradian, and 96% of the area of all the transverse lines. Together, they have 21654 × 10⁻⁹ per cm and steradian.", "With a least direct gap of only 0.52 eV in r²SCAN, the Raman strengths are rough, and in our test a gap of 1.2 eV gave ZnO the wrong strongest line. They grow fast as a gap narrows, so any error in the gap shows in them, and a laser of 2.33 eV that is near the real gap, or above it, gives other strengths, by resonance.", "Polar modes are given at their transverse frequencies, with only the Raman area that is scattered within about 15 cm⁻¹ of those. Their longitudinal and oblique waves scatter at other frequencies, up to 213 cm⁻¹, and are left out of the lines, the total and the shares."]}, "run_times": {"this_property": ["r²SCAN DFPT Γ-point phonons, permittivity and Born charges with their ground state (3 atoms, 8×8×8 k-mesh, 12×12×12 k-mesh for the density and further k-points of its own for the field's response): 44 s on 4 vCPUs (AMD EPYC).", "r²SCAN DFPT Raman tensors and χ⁽²⁾ with their ground state (3 atoms, 5×5×5 k-mesh, 14×14×14 k-mesh for the density and further k-points of its own for the field's response): 63 s on 16 vCPUs (AMD EPYC).", "Together these used 20 vCPU-minutes."]}}